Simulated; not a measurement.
{"formula": "CsCuPS4", "space_group": "I4/mcm", "property": "effective masses", "method": {"name": "r²SCAN+rVV10 without spin–orbit coupling or phonons, as the bare bands' conductivity masses, averaged over each edge's carriers at 300 K", "program": "The DFT code and BoltzTraP2 26.3.1"}, "notes": ["A carrier's mass is the harmonic mean over directions.", "The distance to the next band is the least at one k-point, among the states within 0.1 eV of the edge.", "The moments are held in their order, which a real crystal may have lost at 300 K. Another order, even of nearly the same energy, can halve or double a heavy mass.", "The remaining notes are on the crystal's structure and ground state.", "Without a U, the gap in r²SCAN+rVV10 of a compound with moments on an open d shell can be several times too narrow.", "r²SCAN+rVV10 can choose the wrong magnetic order, or give one to a crystal that really has none."], "caution": "Some of these results are doubtful; see the notes after them.", "structure": {"cell": {"a": 8.513, "c": 11.994}, "sites": [["Cs", "4a", 0, 0, 0.25], ["Cu", "4d", 0, 0.5, 0], ["P", "4b", 0, 0.5, 0.25], ["S", "16l", 0.1304, 0.6304, 0.1404]], "relaxed_in": "r²SCAN+rVV10", "starting_structure": "a calculated one from the Open Quantum Materials Database"}, "values": {"electron_mass_mₑ": 3.4, "electron_masses_by_direction_mₑ": {"in the ab plane": 7.3, "along c": 1.7}, "electron_density_of_states_mass_mₑ": 9.5, "effective_density_of_conduction_states_at_300_K_per_cm3": 7.4e+20, "distance_to_the_next_conduction_band_of_its_spin_eV": 0.0, "hole_mass_mₑ": 5.0, "hole_masses_by_direction_mₑ": {"in the ab plane": 5.9, "along c": 3.8}, "hole_density_of_states_mass_mₑ": 9.6, "effective_density_of_valence_states_at_300_K_per_cm3": 7.5e+20, "distance_to_the_next_valence_band_of_its_spin_eV": 0.0}, "ground_state": {"method": "r²SCAN+rVV10", "program": "dft", "energy_above_hull_meV_per_atom": 38, "magnetic_order": "antiferromagnetic"}, "notes_on_the_results": {"notes": ["Two bands of one spin meet at the conduction bottom, to within 5 meV.", "The gap of these bands, 0.80 eV, is well under HSE06's, 1.97, but HSE06 can overstate the gaps of such compounds, so either may be the nearer.", "The magnetic cell is twice as large as the crystal's primitive cell. That folds the bands, so the next band can be the same one, brought from another wavevector."], "on_the_method": {"known_error": "We have no test on magnets or on bands as narrow as its electrons' and holes', whose masses depend strongly on the functional, and whose real carriers often hop as small polarons."}}, "run_times": {"this_property": ["r²SCAN+rVV10 single point with band energies, 7 runs (28 atoms, 54 k-points, spin-polarised): from 9 s (bands at 2 k-points) to 4.3 min (bands at 320 k-points) on 16 vCPUs, summing to 10 min.", "BoltzTraP2, band interpolation and Boltzmann transport (28 atoms, 8 bands, 321 irreducible k-points): 5 s on 4 vCPUs (AMD EPYC).", "Together these used 2.8 vCPU-hours."]}}